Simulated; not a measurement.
{"material": "amorphous SiO₂/largely crystalline HfO₂ with an oxide layer of 50% Ga and 50% Gd", "family": "dipole layers between amorphous silica and largely crystalline hafnia", "design": {"dopant": "Ga", "codopant": "Gd", "share": 50}, "added_cations_1e14_per_cm2": {"Ga": 3.63, "Gd": 3.63}, "method": "Learned potentials made this structure. NEP89 quenched the two films, and PET-MAD relaxed them, and then, with every mass set to 25 u, melted the middle of the stack at 5000 K, held it at 3200 K for 4.5 ps, cooled it to 1400 K in 9 ps and then to 100 K, and relaxed it. r²SCAN in VASP at 420 eV (PAW, Γ point, dipole correction) then relaxed it for up to 12 steps, towards 0.12 eV/Å. Atoms tagged 0 stayed where the potentials put them, and those tagged 2 moved as one body. A threshold shift is the vacuum step of a blank, which is the same stack with a layer of HfO₂, less this stack's. The learned potential is poor for open 4f shells, so it melted Y in place of Gd, and only the DFT relaxation tells the two apart. There Gd is trivalent, with its 4f electrons held in the core, so their levels are left out of the gap. Our DFT code has no PAW file of Eu, Gd or Yb with 4f in the core, so VASP calculated these cells. The undoped ones are our DFT code's.", "check_against_measurements": "This method missed its check: for six elements, differences between mean shifts were 0.32 V off, where 0.25 was allowed and predicting no change gives 0.44. That supports a large change's direction, and not its size. The other quantities are unchecked. No measured shift was compared for Ga. Measured with Gd alone, in other stacks: about −0.35 V from a cap of unknown dose, though +0.11 V without the gate's silicon overlayer (Caraveo-Frescas et al., Applied Physics Letters, 2012).", "limits": "There is no silicon channel, gate metal or fixed charge, and the layer was put at the interface by hand. The potentials have no explicit long-range electrostatics. PET-MAD's energies favour large dipoles more than r²SCAN's do, so it probably exaggerates differences between layers. The slab's free faces can set its gap. The melt's height is fixed by an assumed volume for each oxide, which the added thickness mostly repeats.", "note": "This is one small glass. Its step scatters from glass to glass by 0.6 to 1.2 V, depending on the layer, so only the mean of many is a prediction. A state's shares are of its weight inside VASP's PAW spheres, and another division would give other shares.", "zero_of_the_shifts": "The blank only adds HfO₂ to HfO₂, which should shift nothing, yet its vacuum step lies 0.26 ± 0.05 V from that of the stack with no layer, for an unknown cause. So the zero of these shifts is unsure by about that much, and those from the blank were mostly more negative than the measured ones. This layer's mean shift is negative from the blank and positive from the stack with no layer, so the calculation doesn't show which way it moves a threshold.", "threshold_shift_of_all_cells_V": {"mean": -0.247, "standard_error": 0.072, "cells": 127, "mean_from_the_stack_with_no_layer": 0.017}, "r2SCAN": {"vacuum_step_hafnia_less_silica_eV": -1.058, "slab_gap_eV": 4.084, "highest_filled_state_shares": {"Si": 0.0, "O": 0.91, "Hf": 0.04, "Gd": 0.03, "Ga": 0.02}, "lowest_empty_state_shares": {"Si": 0.04, "O": 0.38, "Hf": 0.05, "Gd": 0.15, "Ga": 0.39}, "threshold_shift_V": -0.558, "largest_force_left_eV_per_angstrom": 0.889, "dopants": {"Ga": {"effective_coordination_number": 3.49, "oxygen_bond_angstrom": 1.832, "share_of_its_oxygens_on_Si": 0.23, "share_of_its_oxygens_on_Hf": 0.54}, "Gd": {"effective_coordination_number": 5.59, "oxygen_bond_angstrom": 2.306, "share_of_its_oxygens_on_Si": 0.19, "share_of_its_oxygens_on_Hf": 0.76}}, "Si_O_Si_bridges": 44, "oxygens_on_one_Si": 8, "O_O_bonds": 0}, "structure_from_the_learned_potentials": {"cell_angstrom": [10.5, 10.5, 29.0], "elements": "Si O Si O O O O O O Si O O O O Si Si O Si O Si O O O O Si O Si Si O O Si O O Si Si Si O O O Si O Si O O O Si Si Si Si O O O O O O O O O O O Si Si O O Si O O Si O O O O Hf O O O O O O O O O O O Hf Hf Hf O Hf O O O O O Hf Hf O O Hf O Hf O O O Hf O O O O Hf Hf O O Hf O O O O Hf Hf O O Hf Hf O O Hf O O Hf O O O Hf Hf O O O Hf O Hf O Hf O Gd O Ga Ga O O O Gd Gd O O Ga Gd Ga O O O O O O", "tags": "11101010110010101110000110000110000010011010110111100110111000100001110011112122211211121222111221212222121122212221211121121112211112211221222211111111111111111111", "positions_angstrom": [[4.926, 9.68, 11.4], [10.435, 0.885, 10.285], [2.333, 8.782, 11.504], [9.895, 1.526, 6.174], [7.926, 2.889, 12.853], [2.95, 8.216, 5.452], [3.76, 8.944, 12.282], [3.954, 6.67, 8.877], [0.253, 1.65, 12.842], [0.004, 0.388, 11.861], [7.539, 0.433, 5.406], [5.524, 9.154, 5.377], [1.562, 7.367, 11.717], [8.316, 4.594, 7.818], [7.776, 9.524, 11.497], [4.426, 3.384, 8.7], [3.538, 2.367, 12.65], [7.215, 4.569, 8.983], [2.023, 2.31, 10.524], [0.412, 2.685, 6.717], [1.203, 8.597, 7.364], [1.874, 0.763, 8.342], [1.94, 2.366, 6.301], [7.349, 6.043, 9.703], [8.181, 6.435, 11.038], [10.326, 4.081, 6.152], [7.068, 9.426, 5.848], [8.041, 10.284, 8.447], [0.317, 2.795, 8.346], [5.257, 8.708, 10.122], [3.53, 8.712, 16.097], [9.375, 7.399, 7.398], [2.1, 6.208, 6.947], [9.219, 7.242, 5.78], [4.06, 9.236, 6.107], [2.875, 1.327, 7.152], [5.057, 9.146, 16.584], [3.12, 4.274, 8.372], [8.546, 5.795, 5.455], [8.374, 3.621, 11.491], [6.338, 9.928, 12.16], [1.636, 7.568, 6.174], [7.709, 10.1, 9.987], [5.764, 4.244, 8.347], [7.501, 3.456, 10.136], [3.641, 2.01, 11.139], [8.265, 1.59, 6.283], [4.064, 8.277, 9.112], [0.626, 6.874, 10.488], [4.514, 3.046, 10.266], [9.903, 3.556, 11.058], [0.289, 7.352, 5.247], [3.415, 0.221, 6.108], [9.769, 6.196, 10.955], [2.721, 8.795, 9.897], [9.588, 9.929, 8.111], [8.096, 9.934, 15.774], [4.236, 0.544, 10.832], [9.101, 10.135, 12.194], [7.849, 1.303, 7.862], [10.303, 8.498, 8.161], [2.657, 5.803, 8.421], [1.458, 5.905, 9.508], [7.112, 9.356, 7.48], [8.732, 4.411, 6.274], [4.313, 8.902, 7.658], [8.168, 8.371, 5.246], [0.968, 1.677, 9.337], [1.318, 9.946, 11.94], [0.054, 8.178, 9.705], [4.19, 2.051, 7.798], [7.878, 3.098, 5.781], [4.514, 9.767, 18.556], [2.507, 3.114, 17.94], [0.676, 3.052, 19.754], [0.343, 0.932, 15.899], [0.74, 4.196, 23.753], [7.719, 2.23, 16.073], [4.242, 4.196, 23.753], [0.741, 9.445, 23.754], [9.493, 1.787, 21.744], [4.221, 0.558, 20.118], [4.318, 3.055, 19.746], [7.742, 9.444, 23.753], [7.431, 8.623, 16.99], [4.14, 4.475, 18.232], [5.85, 7.029, 19.654], [4.243, 9.445, 23.753], [2.48, 7.125, 19.559], [5.992, 9.762, 21.934], [5.99, 1.789, 21.744], [9.493, 9.762, 21.933], [7.704, 6.242, 20.018], [8.715, 4.614, 15.036], [0.815, 4.421, 18.329], [2.491, 8.294, 23.324], [4.238, 7.005, 23.691], [0.769, 5.774, 20.101], [9.493, 3.045, 23.326], [1.406, 4.288, 13.25], [4.242, 5.63, 22.223], [7.744, 4.196, 23.754], [7.744, 7.003, 23.694], [4.243, 1.755, 23.7], [9.591, 7.006, 19.539], [2.491, 4.514, 21.935], [0.813, 8.235, 19.588], [9.672, 5.661, 18.101], [9.493, 4.509, 21.931], [5.992, 3.045, 23.327], [9.493, 8.294, 23.325], [7.695, 0.782, 20.196], [0.742, 7.003, 23.698], [4.243, 0.383, 22.228], [2.486, 7.04, 21.74], [5.461, 6.142, 17.854], [0.743, 1.754, 23.699], [10.141, 3.403, 17.043], [5.271, 6.236, 15.76], [2.459, 1.284, 16.137], [2.494, 1.792, 21.745], [7.148, 6.959, 16.001], [9.433, 1.839, 19.675], [2.492, 3.047, 23.328], [0.802, 0.552, 20.037], [2.409, 5.72, 18.121], [2.54, 1.892, 19.626], [5.993, 4.512, 21.935], [5.993, 7.038, 21.742], [6.195, 2.116, 19.573], [4.211, 5.741, 20.064], [5.723, 4.955, 14.212], [7.983, 3.164, 19.25], [7.743, 0.38, 22.226], [0.741, 5.632, 22.224], [6.386, 8.754, 18.78], [5.825, 0.85, 18.02], [7.742, 1.753, 23.696], [0.743, 0.382, 22.227], [7.848, 5.196, 12.074], [7.744, 5.629, 22.224], [9.495, 7.038, 21.742], [5.992, 8.295, 23.323], [2.493, 9.766, 21.936], [3.511, 3.807, 14.245], [4.147, 8.288, 19.872], [0.936, 3.192, 11.959], [5.922, 1.959, 16.506], [3.768, 7.394, 15.201], [2.672, 0.521, 18.038], [4.055, 4.732, 16.195], [8.131, 4.33, 17.204], [0.61, 9.79, 18.166], [9.406, 0.651, 18.111], [7.842, 7.903, 11.557], [9.002, 0.884, 16.334], [10.404, 3.121, 14.793], [7.405, 4.412, 13.844], [2.712, 9.912, 15.416], [4.364, 1.917, 15.573], [5.928, 3.445, 17.725], [2.833, 8.47, 17.623], [9.127, 8.353, 18.076], [1.928, 2.981, 15.347]]}, "structure_after_r2SCAN": {"cell_angstrom": [10.5, 10.5, 29.0], "elements": "Si O Si O O O O O O Si O O O O Si Si O Si O Si O O O O Si O Si Si O O Si O O Si Si Si O O O Si O Si O O O Si Si Si Si O O O O O O O O O O O Si Si O O Si O O Si O O O O Hf O O O O O O O O O O O Hf Hf Hf O Hf O O O O O Hf Hf O O Hf O Hf O O O Hf O O O O Hf Hf O O Hf O O O O Hf Hf O O Hf Hf O O Hf O O Hf O O O Hf Hf O O O Hf O Hf O Hf O Gd O Ga Ga O O O Gd Gd O O Ga Gd Ga O O O O O O", "tags": "11101010110010101110000110000110000010011010110111100110111000100001110011112122211211121222111221212222121122212221211121121112211112211221222211111111111111111111", "positions_angstrom": [[4.846, 9.697, 11.455], [10.416, 0.829, 10.263], [2.301, 8.636, 11.477], [9.895, 1.526, 6.174], [7.624, 2.591, 12.701], [2.95, 8.216, 5.452], [3.707, 8.842, 12.275], [3.954, 6.67, 8.877], [0.153, 1.291, 12.912], [-0.066, 0.173, 11.775], [7.539, 0.433, 5.406], [5.524, 9.154, 5.377], [1.541, 7.214, 11.675], [8.316, 4.594, 7.818], [7.678, 9.409, 11.455], [4.426, 3.384, 8.7], [3.381, 2.544, 12.716], [7.226, 4.531, 8.996], [1.952, 2.281, 10.616], [0.412, 2.685, 6.717], [1.203, 8.597, 7.364], [1.874, 0.763, 8.342], [1.94, 2.366, 6.301], [7.279, 5.981, 9.747], [8.096, 6.31, 11.113], [10.326, 4.081, 6.152], [7.068, 9.426, 5.848], [8.041, 10.284, 8.447], [0.317, 2.795, 8.346], [5.196, 8.8, 10.121], [3.402, 7.072, 16.687], [9.375, 7.399, 7.398], [2.1, 6.208, 6.947], [9.219, 7.242, 5.78], [4.06, 9.236, 6.107], [2.875, 1.327, 7.152], [5.049, 7.191, 17.091], [3.12, 4.274, 8.372], [8.546, 5.795, 5.455], [8.266, 3.582, 11.592], [6.286, 9.863, 12.182], [1.636, 7.568, 6.174], [7.65, 10.062, 9.969], [5.764, 4.244, 8.347], [7.594, 3.417, 10.115], [3.548, 2.101, 11.234], [8.265, 1.59, 6.283], [4.05, 8.28, 9.107], [0.551, 6.792, 10.453], [4.452, 3.024, 10.269], [9.87, 3.495, 11.397], [0.289, 7.352, 5.247], [3.415, 0.221, 6.108], [9.697, 6.133, 10.937], [2.683, 8.736, 9.879], [9.588, 9.929, 8.111], [8.277, 8.377, 16.457], [4.143, 0.602, 11.052], [9.043, 9.937, 12.127], [7.849, 1.303, 7.862], [10.303, 8.498, 8.161], [2.657, 5.803, 8.421], [1.41, 5.878, 9.45], [7.112, 9.356, 7.48], [8.732, 4.411, 6.274], [4.313, 8.902, 7.658], [8.168, 8.371, 5.246], [0.969, 1.683, 9.37], [1.249, 9.758, 11.889], [0.014, 8.136, 9.704], [4.19, 2.051, 7.798], [7.878, 3.098, 5.781], [4.614, 8.126, 19.124], [2.663, 1.45, 18.351], [0.846, 1.367, 20.223], [0.39, -0.288, 16.013], [0.914, 2.511, 24.339], [7.888, 0.673, 16.692], [4.416, 2.512, 24.339], [0.915, 7.761, 24.34], [9.667, 0.102, 22.33], [4.401, -1.129, 20.7], [4.43, 1.377, 20.277], [7.916, 7.76, 24.339], [7.753, 7.064, 17.732], [4.331, 2.82, 18.759], [6.009, 5.404, 20.277], [4.417, 7.76, 24.339], [2.649, 5.44, 20.201], [6.166, 8.078, 22.52], [6.164, 0.104, 22.33], [9.667, 8.077, 22.519], [7.871, 4.624, 20.611], [8.596, 3.035, 15.486], [0.963, 2.826, 18.89], [2.665, 6.61, 23.91], [4.412, 5.32, 24.277], [0.94, 4.102, 20.708], [9.667, 1.36, 23.912], [1.166, 3.626, 14.038], [4.416, 3.945, 22.809], [7.918, 2.511, 24.34], [7.918, 5.319, 24.28], [4.417, 0.07, 24.286], [9.785, 5.368, 20.202], [2.666, 2.829, 22.521], [1.011, 6.559, 20.257], [9.831, 4.068, 18.756], [9.667, 2.824, 22.517], [6.166, 1.36, 23.913], [9.667, 6.609, 23.911], [7.886, -0.923, 20.75], [0.916, 5.318, 24.284], [4.418, -1.302, 22.814], [2.66, 5.356, 22.326], [5.621, 4.473, 18.54], [0.917, 0.07, 24.285], [10.368, 2.042, 17.453], [5.403, 4.996, 16.54], [2.68, -0.037, 16.661], [2.668, 0.108, 22.331], [7.392, 5.345, 16.878], [9.597, 0.145, 20.258], [2.666, 1.362, 23.914], [0.968, -1.115, 20.653], [2.592, 4.051, 18.724], [2.7, 0.248, 20.188], [6.167, 2.828, 22.521], [6.167, 5.353, 22.328], [6.361, 0.414, 20.168], [4.39, 4.087, 20.677], [5.758, 4.211, 14.699], [8.147, 1.46, 19.842], [7.917, -1.305, 22.812], [0.916, 3.947, 22.81], [6.494, 7.105, 19.333], [6.016, -0.885, 18.617], [7.916, 0.069, 24.282], [0.918, -1.303, 22.813], [7.802, 5.098, 12.166], [7.918, 3.944, 22.81], [9.669, 5.353, 22.328], [6.166, 6.61, 23.909], [2.667, 8.081, 22.522], [3.296, 3.352, 14.734], [4.294, 6.637, 20.422], [0.763, 2.99, 12.423], [6.149, 0.28, 17.13], [3.542, 5.701, 15.814], [2.878, -1.054, 18.615], [4.408, 3.259, 16.738], [8.236, 2.824, 17.74], [0.876, 8.115, 18.762], [9.79, -0.828, 18.557], [7.718, 7.8, 11.546], [9.249, -0.615, 16.78], [10.583, 1.793, 15.253], [7.332, 3.436, 14.302], [2.636, 8.389, 16.191], [4.575, 0.076, 16.302], [6.077, 1.749, 18.378], [2.864, 6.821, 18.274], [9.371, 6.788, 18.8], [2.302, 1.552, 15.508]]}, "run_times": ["melt and quench of 2 cells with the learned potential PET-MAD, 64 runs (164 atoms): 2,057 to 6,006 s each on 4 vCPUs (AMD EPYC, Intel Xeon).", "r²SCAN relaxation in VASP, 128 runs (164 atoms): 803 to 10,857 s each on 16 vCPUs (AMD EPYC, Intel Xeon).", "HSE06 single point in VASP, 4 runs (164 atoms): 1,574 to 2,315 s each on 16 vCPUs (AMD EPYC, Intel Xeon)."]}